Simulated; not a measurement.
{"series": "The antiphase boundary on (1 1 0) in zinc-blende InAs, by biaxial strain", "what_changes": "the biaxial strain", "about": "These values are gathered from the members' own records, and the series may have further members that aren't given here. A pair of members is compared in the methods that have both. The methods disagree on it if two put it in opposite orders, each by more than any stated margin, and it's otherwise too close to tell if one is within that margin. Signs are counted likewise. A percentage is null where the mean size is within the margin. Agreement between methods doesn't show that they're right.", "quantities": [{"quantity": "the fault's energy, in mJ/m²", "methods_and_checks": [{"for": ["−2% of biaxial strain", "+2% of biaxial strain"], "about": "r²SCAN relaxed a member in the DFT code, with plane waves and PAW, and any other functional is a single point on that structure, scaled to its own volume but for HSE06 and TASK. The strain lies in the fault's plane, and the crystal is free along the normal. Boundaries of this sort haven't been checked against measurements. The effect of strain or of carriers hasn't been checked against measurements."}, {"for": ["none"], "about": "r²SCAN relaxed a member in the DFT code, with plane waves and PAW, and any other functional is a single point on that structure, scaled to its own volume but for HSE06 and TASK. Boundaries of this sort haven't been checked against measurements."}], "members": [{"member": "−2% of biaxial strain", "r2SCAN": 469.0, "HSE06": 463.0, "PBEsol": 388.0, "LDA": 393.0}, {"member": "none", "note": "In HSE06 the DFT code warned of gap_may_close. That is a numerical caution on a cell with little or no gap, and not a finding.", "r2SCAN": 440.0, "HSE06": 434.0, "PBEsol": 363.0, "LDA": 370.0}, {"member": "+2% of biaxial strain", "note": "In HSE06 the DFT code warned of gap_may_close. That is a numerical caution on a cell with little or no gap, and not a finding.", "r2SCAN": 408.0, "HSE06": 401.0, "PBEsol": 335.0, "LDA": 343.0}], "agreement": {"margin": 2.0, "all methods": {"on_each_member's_sign": {"agree": 3, "disagree": 0}, "on_each_pair's_order": {"agree": 3, "disagree": 0}}, "HSE06 against r2SCAN": {"on_each_member's_sign": {"agree": 3, "disagree": 0}, "on_each_pair's_order": {"agree": 3, "disagree": 0}, "mean_difference": -6.33, "mean_absolute_difference_as_percent_of_the_mean_size": 1.4, "mean_absolute_difference_in_changes_between_members_as_percent_of_their_mean_size": 1.6}, "PBEsol against r2SCAN": {"on_each_member's_sign": {"agree": 3, "disagree": 0}, "on_each_pair's_order": {"agree": 3, "disagree": 0}, "mean_difference": -77.0, "mean_absolute_difference_as_percent_of_the_mean_size": 17.5, "mean_absolute_difference_in_changes_between_members_as_percent_of_their_mean_size": 13.1}, "LDA against r2SCAN": {"on_each_member's_sign": {"agree": 3, "disagree": 0}, "on_each_pair's_order": {"agree": 3, "disagree": 0}, "mean_difference": -70.3, "mean_absolute_difference_as_percent_of_the_mean_size": 16.0, "mean_absolute_difference_in_changes_between_members_as_percent_of_their_mean_size": 18.0}}}, {"quantity": "the narrowing of the gap in the repeated cell, in eV", "methods_and_checks": [{"for": ["−2% of biaxial strain", "+2% of biaxial strain"], "about": "Repeating the fault confines an edge that it doesn't bind, which lessens a narrowing or makes it negative. A lone fault has no such part. r²SCAN relaxed a member in the DFT code, with plane waves and PAW, and any other functional is a single point on that structure, scaled to its own volume but for HSE06 and TASK. Against 12 measured falls of an exciton's energy at stacking faults, HSE06's narrowing had a median error of 23% (0.03 eV). It was within 15% for six of seven faults in 4H-SiC and 78% too large for the (4,1) fault, and 31 to 52% too small in GaN, ZnO and GaAs. Other boundaries' levels weren't checked. Cells half as long again moved five narrowings by 0.02 eV (14%) on average, and more than doubled 3C-SiC's, which is polar. The effect of strain or of carriers hasn't been checked against measurements."}, {"for": ["none"], "about": "Repeating the fault confines an edge that it doesn't bind, which lessens a narrowing or makes it negative. A lone fault has no such part. r²SCAN relaxed a member in the DFT code, with plane waves and PAW, and any other functional is a single point on that structure, scaled to its own volume but for HSE06 and TASK. Against 12 measured falls of an exciton's energy at stacking faults, HSE06's narrowing had a median error of 23% (0.03 eV). It was within 15% for six of seven faults in 4H-SiC and 78% too large for the (4,1) fault, and 31 to 52% too small in GaN, ZnO and GaAs. Other boundaries' levels weren't checked. Cells half as long again moved five narrowings by 0.02 eV (14%) on average, and more than doubled 3C-SiC's, which is polar."}], "members": [{"member": "−2% of biaxial strain", "HSE06": 0.186, "r2SCAN": 0.136, "TASK": 0.276}, {"member": "none", "note": "In HSE06 the DFT code warned of gap_may_close. That is a numerical caution on a cell with little or no gap, and not a finding.", "HSE06": 0.308, "r2SCAN": 0.089, "TASK": 0.389}, {"member": "+2% of biaxial strain", "note": "In HSE06 the DFT code warned of gap_may_close. That is a numerical caution on a cell with little or no gap, and not a finding.", "r2SCAN": 0.144, "TASK": 0.295}], "agreement": {"margin": 0.01, "all methods": {"on_each_member's_sign": {"agree": 3, "disagree": 0}, "on_each_pair's_order": {"agree": 0, "disagree": 2, "too_close_to_tell": 1}}, "TASK against r2SCAN": {"on_each_member's_sign": {"agree": 3, "disagree": 0}, "on_each_pair's_order": {"agree": 0, "disagree": 2, "too_close_to_tell": 1}, "mean_difference": 0.197, "mean_absolute_difference_as_percent_of_the_mean_size": 160.2, "mean_absolute_difference_in_changes_between_members_as_percent_of_their_mean_size": 290.9}, "HSE06 against r2SCAN": {"on_each_member's_sign": {"agree": 2, "disagree": 0}, "on_each_pair's_order": {"agree": 0, "disagree": 1}, "mean_difference": 0.135, "mean_absolute_difference_as_percent_of_the_mean_size": 119.6, "mean_absolute_difference_in_changes_between_members_as_percent_of_their_mean_size": 359.6}}}]}